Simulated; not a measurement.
{"formula": "Li4FeW2SbO12", "space_group": "P1", "property": "relaxed structure and formation energy", "method": {"name": "r²SCAN+U (U = 2.5 eV on Fe and 3 eV on W)", "program": "dft", "known_error": "On oxides and halides with a U in our tests, it missed measured formation enthalpies by 0.03 eV per atom and volumes by 1% on average. Its competing phases and elements may have used any of our builds. Put on one zero, their energies agreed within 0.13 meV per atom in nine of ten, but about one magnetic run in fifty ended in another state."}, "notes": ["A learned potential took the relaxation's first steps, and DFT finished it. No distortion of lower symmetry was looked for, except any that an order of spins or orbitals brings, so the crystal may be unstable against one.", "The values with spin–orbit coupling rest on a further run, with no atom moved and the spins started along c. All the others leave it out.", "The hull is built from a list of measured and predicted phases of these elements, in the same method. Most of those were relaxed by a learned potential and then loosely by DFT, which in a few left the potential's cell as it was.", "The energies of the metals with a U, and of O₂, F₂ and Cl₂, each have a shift that is fitted to measured formation enthalpies.", "A label such as Li1 counts that element's sites, in the structure's order.", "Our list of phases has no other structure of this formula, so none was compared.", "The formation energy isn't corrected for spin–orbit coupling.", "In our tests on oxides, the gap in r²SCAN with a U missed measured ones by 0.5 eV on average, and was about as often too wide as too narrow.", "r²SCAN+U can choose the wrong magnetic order, or give one to a crystal that really has none."], "structure": {"cell": {"a": 5.079, "b": 5.379, "c": 7.397, "alpha": 85.66, "beta": 89.96, "gamma": 89.91}, "sites": [["Li", "1a", 0, 0, 0], ["Li", "1a", 0.0065, 0.0018, 0.5267], ["Li", "1a", 0.5014, 0.3546, 0.9398], ["Li", "1a", 0.508, 0.4728, 0.5271], ["Fe", "1a", 0.0034, 0.4243, 0.728], ["W", "1a", 0.0099, 0.4199, 0.2268], ["W", "1a", 0.5009, 0.9072, 0.7297], ["Sb", "1a", 0.5077, 0.9124, 0.2308], ["O", "1a", 0.1247, 0.3923, 0.9845], ["O", "1a", 0.1883, 0.0954, 0.2888], ["O", "1a", 0.2029, 0.7246, 0.6578], ["O", "1a", 0.3152, 0.2051, 0.6652], ["O", "1a", 0.3195, 0.5902, 0.2898], ["O", "1a", 0.3771, 0.911, 0.9769], ["O", "1a", 0.6394, 0.8947, 0.4777], ["O", "1a", 0.674, 0.5943, 0.7771], ["O", "1a", 0.7061, 0.2131, 0.1497], ["O", "1a", 0.805, 0.087, 0.7789], ["O", "1a", 0.8224, 0.7159, 0.1572], ["O", "1a", 0.8798, 0.3923, 0.4606]], "relaxed_in": "r²SCAN+U (U = 2.5 eV on Fe and 3 eV on W)", "before_relaxation": {"source": "a calculated one from the Alexandria database", "space_group": "P1", "cell": {"a": 5.165, "b": 5.454, "c": 7.516, "alpha": 85.86, "beta": 89.96, "gamma": 89.94}, "sites": [["Li", "1a", 0, 0, 0], ["Li", "1a", 0.0078, 0.0126, 0.5306], ["Li", "1a", 0.5018, 0.3585, 0.9393], ["Li", "1a", 0.5102, 0.4772, 0.5271], ["Fe", "1a", 0.0043, 0.4315, 0.7302], ["W", "1a", 0.0104, 0.4257, 0.2294], ["W", "1a", 0.5023, 0.9162, 0.7314], ["Sb", "1a", 0.5087, 0.9196, 0.2333], ["O", "1a", 0.1249, 0.407, 0.9877], ["O", "1a", 0.1923, 0.1072, 0.2934], ["O", "1a", 0.2023, 0.7354, 0.6651], ["O", "1a", 0.3143, 0.2183, 0.6718], ["O", "1a", 0.3211, 0.6017, 0.2948], ["O", "1a", 0.3788, 0.9253, 0.981], ["O", "1a", 0.6383, 0.9082, 0.4811], ["O", "1a", 0.6784, 0.6071, 0.7809], ["O", "1a", 0.7078, 0.2226, 0.1549], ["O", "1a", 0.8052, 0.1032, 0.7824], ["O", "1a", 0.8233, 0.7276, 0.1616], ["O", "1a", 0.8847, 0.4049, 0.4668]]}}, "values": {"formation_energy_eV_per_atom": -2.125, "energy_above_hull_meV_per_atom": 42, "band_gap_eV": 2.47, "density_g_per_cm3": 6.3, "volume_Å3_per_atom": 10.08, "magnetic_order": "antiferromagnetic", "kind_of_order_is_decided_in_this_method": true, "net_moment_μB_per_formula_unit": 0.0, "band_gap_with_spin_orbit_eV": 2.44, "dimensions_of_bonding": 3, "is_polar": true, "nearest_neighbours_Å": {"W–O": 1.85, "Li–O": 1.91, "Sb–O": 1.94, "Fe–O": 1.95}, "neighbours": {"Li1 and Li4": "6 O at 1.94 to 2.43 Å [LiO₆ octahedron, uneven bonds, angles 70 to 118°]", "Li2": "6 O at 1.98 to 2.22 Å [LiO₆ octahedron, uneven bonds, angles 77 to 110°]", "Li3": "6 O (3 at 1.91 to 1.97 and 3 at 2.43 to 2.47 Å) [LiO₆ octahedron, uneven bonds, angles 66 to 119°]", "Fe": "6 O at 1.95 to 2.09 Å [FeO₆ octahedron, angles 84 to 96°]", "W1 and W2": "6 O at 1.85 to 2.01 Å [WO₆ octahedron, angles 83 to 95°]", "Sb": "6 O at 1.94 to 2.01 Å [SbO₆ octahedron, angles 87 to 95°]", "O1, O3 and O8": "1 W at 1.90 to 1.91 Å, 2 Li (1 at 1.91 to 1.98 and 1 at 2.18 to 2.31 Å) and 1 Fe at 1.95 to 1.99 Å", "O2, O6, O7 and O9": "1 Sb at 1.94 to 1.99 Å, 1 W at 1.93 to 2.01 Å and 2 Li (1 at 1.97 to 2.02 and 1 at 2.23 to 2.46 Å)", "O4": "1 W at 1.89 Å, 3 Li (1 at 1.96, 1 at 2.21 and 1 at 2.43 Å) and 1 Fe at 2.05 Å", "O5 and O11": "1 W at 1.89 to 1.90 Å, 1 Sb at 2.00 to 2.01 Å and 1 Li at 2.06 Å", "O10": "1 W at 1.87 Å, 3 Li (1 at 1.94, 1 at 2.21 and 1 at 2.47 Å) and 1 Fe at 2.09 Å", "O12": "1 W at 1.85 Å, 2 Li at 2.01 and 2.22 Å and 1 Fe at 2.09 Å"}, "shortest_distances_of_other_pairs_Å": {"Li–Fe": 2.81, "Li–W": 2.87, "Li–Sb": 3.04, "Li–Li": 3.07, "Fe–W": 3.63, "W–Sb": 3.67}, "lowest_mixture_of_other_formulas": [{"formula": "Li2WO4", "space_group": "I4_1/amd", "share_of_atoms": 0.7, "formation_energy_eV_per_atom": -2.369, "structure_is_from": "the Materials Project"}, {"formula": "FeSbO4", "space_group": "I4_1md", "share_of_atoms": 0.3, "formation_energy_eV_per_atom": -1.694, "structure_is_from": "the Materials Project"}], "energy_above_that_mixture_meV_per_atom": 42}, "notes_on_the_results": {"notes": ["Through its 6 O, each Li shares faces with 0 to 1 Fe and 0 to 1 W, edges with 0 to 3 Li, 0 to 2 Fe, 0 to 3 W and 0 to 2 Sb, and corners with 2 to 8 Li (Li–O–Li 115 to 151°), 0 to 1 Fe, 0 to 3 W and 0 to 2 Sb. Through its 6 O, Fe shares a face with 1 Li, edges with 5 Li, and corners with 1 Li and 6 W. Through its 6 O, W1 shares a face with 1 Li, an edge with 1 Li, and corners with 5 Li, 2 Fe and 4 Sb. Through its 6 O, W2 shares faces with 2 Li, edges with 2 Li, and corners with 4 Li, 4 Fe and 2 Sb. Through its 6 O, Sb shares edges with 4 Li, and corners with 2 Li and 6 W.", "The formation energy is relative to bcc Li, Fe's fitted energy, W's fitted energy, rhombohedral Sb and O₂'s fitted energy.", "Occupations of the d shells' natural orbitals, out of 1 for each spin, with U = 2.5 eV on Fe and 3 eV on W: Fe, majority 1.00 × 3, 0.99 × 2 and minority 0.25, 0.23, 0.10, 0.09 × 2; W1, 0.40, 0.38, 0.35, 0.33, 0.30 in both spins; W2, 0.40, 0.38, 0.35, 0.33, 0.32 in both spins.", "Whether the band gap is direct is left open, since the calculated cell, of 40 atoms, is nearly 4 copies of a smaller one, whose bands it folds together."]}, "run_times": {"relaxation_and_ground_state": ["The learned potential PET-OMat, first guess at the structure, which DFT may not use (20 atoms): 13 s on 4 vCPUs (AMD EPYC).", "r²SCAN+U single point, 17 runs (spin-polarised): from 7 s (20 atoms, 60 k-points) to 2.4 min (40 atoms, 96 k-points) on 16 vCPUs, summing to 9.1 min.", "r²SCAN+U single point (20 atoms, 54 k-points, light settings): 28 s on 4 vCPUs (Intel Xeon).", "r²SCAN+U relaxation (20 atoms, 54 k-points, spin-polarised, 8 steps): 46 s on 16 vCPUs (Intel Xeon).", "r²SCAN+U single point with band energies, 3 runs (40 atoms, spin-polarised): from 46 s (18 k-points, bands at 12 k-points) to 1.9 min (96 k-points, bands at 14 k-points) on 16 vCPUs, summing to 3.8 min.", "r²SCAN+U+SOC single point with band energies (40 atoms, 18 k-points, bands at 12 k-points): 56 s on 16 vCPUs (AMD EPYC).", "Together these used 3.9 vCPU-hours."]}}